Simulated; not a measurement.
{"fragment": "H", "formula": "H", "covered_by": "O*, 6 in the cell, or 5.6 a nm²", "face": "Rh(211)", "about": "Part of a network of reactions for the thermal atomic layer deposition of Rh on itself. The slab was cut from the crystal at rev-vdW-DF2's lattice (a = 3.811 Å), and is 8.4 Å thick, with its lowest 50% of atoms held. It has (111) terraces three atoms wide, between (100) steps. In rev-vdW-DF2's tests of this slab with Cl, CO and an adatom, a finer k-mesh than the energies' moved an energy of adsorption by up to 0.02 eV (1.3%), a wider cell (where the site was the same) by 0.006 eV (0.4%), and more held layers by 0.03 eV (1.7%), where the percentages are of those energies' mean size. The clean slab has no moment in rev-vdW-DF2, but r²SCAN+rVV10 has a magnetic state that is 2 meV an atom lower, which isn't used.", "method": "Plane-wave PAW DFT in our DFT code. rev-vdW-DF2 made the structures and vibrations, from starts that learned potentials proposed, and r²SCAN+rVV10, optB88-vdW and RPBE are single points on those structures. optB88-vdW is close kin to rev-vdW-DF2, so their agreement shows little. RPBE has no dispersion, so it binds large fragments too weakly, to the slab and to each other. A star marks what is adsorbed. Energies are electronic, with no zero-point energy unless they say so. PET-MAD ran with D3 dispersion. The slab is Rh72, with its lowest 36 atoms held, in a cell of 1.07 nm² by 22.5 Å, with a dipole correction. Its k-mesh is 2×2 shifted for structures and 3×3 for energies, which are extrapolated from a Gaussian smearing of 0.2 eV. Each energy had a search for lower electronic states. rev-vdW-DF2's also tested for a magnet, and the other methods have spin only where it found one. In a bond or a structure the slab's atoms are marked (s) and the layer's (l), and z is from the slab's highest atom under the layer alone. Atoms count as bonded within 1.22 times the sum of their covalent radii plus 0.1 Å, and hollows of different stacking aren't told apart. Wavenumbers are with the slab held still, so by the reduced mass the stretch of a bond to one of its atoms is too low, by up to about half where that atom is much the lighter. The layer is held still too, so the stretch of a heavy atom's bond to one of its light atoms can be several times too low. The layer's copies are spectators, and whatever the equation names is added to them. Every structure has that same count, which stay whole on the slab but are arranged anew, and its energy is taken against the layer alone, as its own search arranged it, which needn't be the lowest way. What is added can squeeze the spectators into the rest of a small cell, which can cost more than on a wide face at this coverage. Only a metal atom that is added, bare or in a complex, may bond to spectators, and not if one of its ligands is their like. Any other bond to one counts as another species, and so as another step. Whether such a layer would form, or last at a process's temperature, isn't tested here.", "the_layer_alone_in_rev-vdW-DF2": {"copies_by_their_bonds": {"O to 3 Rh": 6}}, "known_errors": ["Against 9 binding energies of H, O and small molecules on Ru, Rh and Ir, derived from measurements, the mean absolute error was 0.33 eV (29% of the mean size) in rev-vdW-DF2, 0.49 (43%) in r²SCAN+rVV10, 0.33 (29%) in optB88-vdW and 0.29 (25%) in RPBE. In rev-vdW-DF2, all of them were too strong. RPBE's error is mostly that of NH₃ and two alkanes, which it binds too weakly or not at all. In rev-vdW-DF2, 7 differences between them of over 0.2 eV (0.61 on average) were 25% off, and 100% had the right sign. So rev-vdW-DF2 missed our pass mark (0.2 eV and 25%, with differences under 50% off and 85% right in sign). Trends between faces are barely tested. No measured case had a halogen, a precursor or a large ligand, or was on Mo or a compound.", "That check is of clean faces. Among spectators only two values were checked, water's binding among O on Ru and CO's barrier to burning among O on Rh (with 0.44 of a layer, against the measured 0.5), and the mean absolute error was 0.18 eV (20% of the mean size) in rev-vdW-DF2, 0.33 (37%) in r²SCAN+rVV10, 0.18 (21%) in optB88-vdW and 0.27 (30%) in RPBE. These are too few for a pass.", "A lower arrangement may exist. A fragment that is no step's reactant has seldom had such a start.", "Of 161 random states and tops on covered faces, a search twice as long from another seed found one lower by over 0.1 eV for 29 (18%), by 1.12 eV at most, and only a higher one for 25. It found one for 1 of the 2 that had none.", "In 14 random cases with no spin in the narrower cells, VASP's r²SCAN+rVV10 gave the saddles' heights over their two ends within 0.008 eV of this program's on average (1.0% of their mean size), and 0.04 eV at worst."], "search": "The learned potential PET-MAD relaxed 68 starts, and then 32 changes to the lowest. Some were set aside, as it bonded to a spectator (4 starts). Another learned potential relaxed the lowest again. DFT relaxed 5 of the proposed structures.", "reaction": "0.5 H2(g) → H*", "its_energy_eV": {"covered": {"rev-vdW-DF2": -0.44, "r²SCAN+rVV10": -0.55, "optB88-vdW": -0.37, "RPBE": -0.26, "range": "0.29 eV, 72% of their mean size (0.18 eV without RPBE)", "signs": "agree"}, "clean": {"rev-vdW-DF2": -0.56, "r²SCAN+rVV10": -0.68, "optB88-vdW": -0.52, "RPBE": -0.43}}, "rise_from_the_clean_face_eV": {"rev-vdW-DF2": 0.13, "r²SCAN+rVV10": 0.13, "optB88-vdW": 0.15, "RPBE": 0.17, "range": "0.04 eV, 28% of their mean size (0.02 eV without RPBE)", "signs": "agree"}, "in_rev-vdW-DF2": {"bonded": "H to 2 Rh", "bonded_on_the_clean_face": "H to 2 Rh", "bonds_to_the_slab_Å": {"H1–Rh(s)": [1.73, 1.77]}, "bader_charge_e": -0.11, "work_function_eV": {"the_layer_alone": 5.67, "with_it": 5.7}, "wavenumbers_cm-1": "316 964 1346", "to_the_nearest_spectators_Å": ["H1–O(l) 3.35", "H1–O(l) 3.44", "H1–O(l) 3.83"], "structure_Å": "H1 0.00 0.00 0.08; Rh(s) 0.10 0.58 -1.55; Rh(s) -1.34 -1.14 -0.12; O(l) -3.08 -1.13 0.79; O(l) 2.48 -2.38 0.20; O(l) 3.73 0.69 0.58"}, "run_times": ["a search for a fragment's layers with the learned potential PET-MAD (97 atoms): 5,657 s on 16 vCPUs (AMD EPYC).", "anneals by molecular dynamics, and relaxations with a learned potential, and not DFT (78 atoms): 107 s on one shared H100.", "relaxations with a learned potential, and not DFT, 2 runs (78 to 79 atoms): 2 s each on one shared H100.", "rev-vdW-DF2 relaxation of a slab in our DFT code, 10 runs (78 to 79 atoms): 58 to 274 s each on 16 vCPUs (AMD EPYC, Intel Xeon).", "rev-vdW-DF2 single point on a slab in our DFT code, with a search for lower electronic states, 4 runs (78 to 79 atoms): 24 to 459 s each on 16 vCPUs (AMD EPYC).", "a search for a fragment's poses with the learned potential PET-MAD (73 atoms): 53 s on 16 vCPUs (AMD EPYC).", "a search for a fragment's poses among spectators with the learned potential PET-MAD (79 atoms): 309 s on 16 vCPUs (Intel Xeon).", "r²SCAN+rVV10 single point on a slab in our DFT code, with a search for lower electronic states, 2 runs (78 to 79 atoms): 145 to 258 s each on 16 vCPUs (AMD EPYC, Intel Xeon).", "optB88-vdW single point on a slab in our DFT code, with a search for lower electronic states, 2 runs (78 to 79 atoms): 102 to 136 s each on 16 vCPUs (Intel Xeon).", "RPBE single point on a slab in our DFT code, with a search for lower electronic states, 2 runs (78 to 79 atoms): 52 to 56 s each on 16 vCPUs (AMD EPYC).", "rev-vdW-DF2 force constants of an adsorbate by finite differences in our DFT code (79 atoms): 83 s on 16 vCPUs (AMD EPYC)."]}